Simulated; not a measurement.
{"formula": "AgCuIn2Se4", "space_group": "I-4", "property": "Seebeck coefficient against doping and temperature", "of": {"carriers": "holes"}, "method": {"name": "Boltzmann equation at a constant relaxation time, on r²SCAN's bands with spin–orbit coupling and without rVV10", "program": "The DFT code and BoltzTraP2 26.3.1", "known_error": "In our tests on six undoped semimetals at 300 K, it had the wrong sign in four, and missed the measured coefficients by 9 to 177 μV/K. In later tests with the DFT code on ScAs and WSi₂, whose bands overlap by over 1 eV, it had the right signs, and missed their small coefficients by up to 7 μV/K. In our tests on 18 doped crystals with gaps under 1 eV in r²SCAN, it missed 76 measured coefficients by 24 μV/K in the median, and nine in ten by under 100."}, "notes": ["BoltzTraP2 interpolated the bands from 170 k-points that symmetry leaves distinct, and misses further points near the edges by about 2 meV.", "The undoped values hang on the gap, and the coefficient above all on the assumption that electrons and holes have the same relaxation time.", "Each mass is that of one parabolic band with as many holes and the same conductivity or Seebeck coefficient. Those are of the holes alone, and count the undoped crystal's own among them.", "The values without an axis are for grains of all orientations side by side.", "While one sign of carrier conducts, the coefficient depends on how the relaxation time changes with energy, and not on its length. The second set of values has scattering in proportion to the density of states, which in doped crystals missed measurements by more, nearly always falling short, and sometimes had the wrong sign.", "Doping only moves the Fermi level in the static crystal's bands, which is crude at 10²¹ per cm³. Phonon drag and polarons are left out, and whether the crystal can be so doped or so heated isn't calculated.", "The remaining notes are on the crystal's structure and ground state.", "r²SCAN+rVV10 puts Cu's and Ag's filled d levels too high, so such a compound's gap is typically 0.6 to 1.1 eV too narrow, and can close."], "caution": "Some of these results are doubtful; see the notes after them.", "values": {"net_doping_per_cm3": [1e+18, 1e+19, 1e+20, 1e+21], "seebeck_coefficient_microvolt_per_K": {"300 K": [120, 320, 168, 70], "600 K": [-92, 133, 268, 124], "900 K": [-81, -22, 273, 160]}, "seebeck_coefficient_with_scattering_by_density_of_states_microvolt_per_K": {"300 K": [-244, -196, 70, 32], "600 K": [-76, -140, -190, 44], "900 K": [-51, -71, -163, -36]}, "seebeck_coefficient_by_axis_microvolt_per_K": {"a": {"300 K": [113, 328, 169, 72], "600 K": [-95, 130, 271, 124], "900 K": [-84, -26, 273, 160]}, "c": {"300 K": [133, 308, 165, 68], "600 K": [-86, 138, 264, 122], "900 K": [-76, -15, 272, 159]}}, "conductivity_over_relaxation_time_1e18_per_ohm_m_s": {"300 K": [0.062, 0.31, 2.8, 26], "600 K": [0.71, 0.54, 2.7, 24], "900 K": [1.9, 1.6, 2.7, 22]}, "conductivity_over_relaxation_time_by_axis_1e18_per_ohm_m_s": {"a": {"300 K": [0.059, 0.29, 2.7, 25], "600 K": [0.7, 0.53, 2.6, 24], "900 K": [1.9, 1.5, 2.6, 22]}, "c": {"300 K": [0.07, 0.36, 3.1, 26], "600 K": [0.73, 0.57, 2.9, 25], "900 K": [1.9, 1.6, 2.8, 23]}}, "undoped_seebeck_coefficient_microvolt_per_K": {"300 K": -167, "600 K": -106, "900 K": -86}, "undoped_seebeck_coefficient_with_scattering_by_density_of_states_microvolt_per_K": {"300 K": -135, "600 K": -66, "900 K": -49}, "undoped_seebeck_coefficient_by_axis_microvolt_per_K": {"a": {"300 K": -170, "600 K": -108, "900 K": -88}, "c": {"300 K": -161, "600 K": -101, "900 K": -81}}, "undoped_conductivity_over_relaxation_time_1e18_per_ohm_m_s": {"300 K": 0.12, "600 K": 0.8, "900 K": 2.0}, "undoped_conductivity_over_relaxation_time_by_axis_1e18_per_ohm_m_s": {"a": {"300 K": 0.12, "600 K": 0.79, "900 K": 1.9}, "c": {"300 K": 0.13, "600 K": 0.82, "900 K": 2.0}}, "undoped_carriers_of_each_sign_per_cm3": {"300 K": 2e+17, "600 K": 2.2e+18, "900 K": 7.4e+18}, "fermi_level_below_the_valence_band_top_eV": {"300 K": [-0.08, -0.02, 0.06, 0.21], "600 K": [-0.19, -0.12, 0.01, 0.19], "900 K": [-0.27, -0.22, -0.07, 0.16]}, "conductivity_mass_in_electron_masses": {"300 K": [0.9, 0.92, 0.99, 1.1], "600 K": [1.0, 1.0, 1.1, 1.2], "900 K": [1.2, 1.2, 1.2, 1.3]}, "seebeck_mass_in_electron_masses": {"300 K": [1.2, 1.3, 1.6, 2.4], "600 K": [1.8, 1.8, 2.0, 2.3], "900 K": [2.1, 2.1, 2.1, 2.2]}, "highest_power_factor_over_relaxation_time_1e10_W_per_m_K2_s": {"300 K": 13, "600 K": 37, "900 K": 56}, "doping_at_that_power_factor_per_cm3": {"300 K": 8e+20, "600 K": 1e+21, "900 K": 1e+21}, "seebeck_coefficient_at_that_power_factor_microvolt_per_K": {"300 K": 78, "600 K": 126, "900 K": 160}, "with_a_coefficient_of_at_least_100_microvolt_per_K": {"highest_power_factor_over_relaxation_time_1e10_W_per_m_K2_s": {"300 K": 12}, "doping_at_that_power_factor_per_cm3": {"300 K": 4e+20}, "seebeck_coefficient_at_that_power_factor_microvolt_per_K": {"300 K": 100}}, "gap_of_these_bands_eV": 0.11}, "structure": {"cell": {"a": 5.911, "c": 11.831}, "sites": [["Ag", "2a", 0, 0, 0], ["Cu", "2c", 0, 0.5, 0.25], ["In", "2b", 0, 0, 0.5], ["In", "2d", 0, 0.5, 0.75], ["Se", "8g", 0.2338, 0.263, 0.3678]], "relaxed_in": "r²SCAN+rVV10", "starting_structure": "a calculated one from the Materials Project"}, "ground_state": {"method": "r²SCAN+rVV10", "program": "dft", "energy_above_hull_meV_per_atom": 4, "magnetic_order": "none"}, "notes_on_the_results": {"notes": ["The undoped crystal's own electrons and holes change the coefficient by 10 μV/K or more up to 10¹⁸ per cm³ at 300 K, up to 10¹⁹ at 600 K and up to 10²⁰ at 900 K, and the second set's often at heavier doping and lower temperature too. Those values, of which some even have their sign reversed, hang on the gap, and on giving electrons and holes the same relaxation time. r²SCAN usually makes a gap too narrow. HSE06 gives these bands a gap of 0.77 eV.", "The bands have a gap of 0.11 eV, against a gap of 0.14 eV without spin–orbit coupling. A narrow gap or an overlap can change much with the method, and these results with it.", "Within 0.3 eV of their top, the valence bands have maxima at Γ (one valley), at Γ (one valley, 0.04 eV lower) and at Γ (one valley, 0.17 eV lower).", "The highest power factor is sought among the dopings of 10¹⁷ to 10²¹ per cm³ that give the coefficient the carriers' own sign, and leave the Fermi level within 0.5 eV of the gap. At 900 K it is still rising at one of those limits. At 300 K its coefficient is under 100 μV/K in size, so the carriers' own conduction of heat would leave a poor thermoelectric."]}, "run_times": {"this_property": ["r²SCAN single point, 2 runs (8 atoms): 13 s (4×4×4 k-mesh) and 23 s (200 k-points) on 4 vCPUs (AMD EPYC).", "r²SCAN single point with band energies, 3 runs (8 atoms, 128 k-points): from 14 s (bands at 3 k-points) to 33 s (bands at 97 k-points) on 4 vCPUs (AMD EPYC), summing to 66 s.", "r²SCAN+SOC single point with band energies, 4 runs (8 atoms, 5×5×5 k-mesh): from 23 s (bands at 15 k-points) to 42 s (bands at 88 k-points) on 16 vCPUs (AMD EPYC), summing to 2.0 min.", "BoltzTraP2, band interpolation and Boltzmann transport (8 atoms, 12 bands, 170 irreducible k-points): 13 s on 4 vCPUs (AMD EPYC).", "BoltzTraP2, band interpolation and search for valleys (8 atoms, 12 bands, 170 irreducible k-points): 12 s on 4 vCPUs (AMD EPYC).", "Together these used 40 vCPU-minutes."]}}